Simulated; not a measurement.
{"formula": "CaN2Br2", "space_group": "C2/m", "property": "effective masses", "method": {"name": "r²SCAN+rVV10 without spin–orbit coupling or phonons, as the bare bands' conductivity masses, averaged over each edge's carriers at 300 K", "program": "The DFT code and BoltzTraP2 26.3.1", "known_error": "We have no test on bands as narrow as its holes', whose masses depend strongly on the functional, and whose real carriers often hop as small polarons, while in our tests the electrons' masses of 12 semiconductors were 8% off HSE06's."}, "notes": ["The layers lie in the ab plane.", "A carrier's mass is the harmonic mean over directions.", "The distance to the next band is the least at one k-point, among the states within 0.1 eV of the edge.", "Coordinates of k are in the reciprocal axes of the conventional cell.", "The remaining notes are on the crystal's structure and ground state.", "The gap in r²SCAN+rVV10 is typically 20 to 30% too narrow, by our tests."], "caution": "Some of these results are doubtful; see the notes after them.", "structure": {"cell": {"a": 7.282, "b": 4.215, "c": 9.461, "beta": 99.42}, "sites": [["Ca", "2a", 0, 0, 0], ["N", "4i", 0.0582, 0, 0.47], ["Br", "4i", 0.3691, 0, 0.1679]], "relaxed_in": "r²SCAN+rVV10", "starting_structure": "a calculated one from the Alexandria database"}, "values": {"electron_mass_mₑ": 1.1, "electron_masses_by_direction_mₑ": {"along a": 0.73, "along b": 1.0, "normal to the ab plane": 3.1}, "electron_mass_within_layers_mₑ": 0.84, "electron_density_of_states_mass_mₑ": 2.4, "effective_density_of_conduction_states_at_300_K_per_cm3": 9.3e+19, "conduction_bottom_at": "zone-boundary point k = (0.5, 0.5, 0)", "distance_to_the_next_conduction_band_eV": 0.17, "hole_mass_mₑ": 4.4, "hole_masses_by_direction_mₑ": {"along a": 2.8, "along b": 3.2, "normal to the ab plane": 42}, "hole_mass_within_layers_mₑ": 3.0, "hole_density_of_states_mass_mₑ": 13, "effective_density_of_valence_states_at_300_K_per_cm3": 1.2e+21, "valence_top_at": "zone-boundary point k = (0, 0, 0.5)", "distance_to_the_next_valence_band_eV": 0.0}, "ground_state": {"method": "r²SCAN+rVV10", "program": "dft", "energy_above_hull_meV_per_atom": 9, "magnetic_order": "none"}, "notes_on_the_results": {"notes": ["With spin–orbit coupling the valence top is at Γ, so the holes' masses may differ from these."]}, "run_times": {"this_property": ["r²SCAN+rVV10 single point with band energies, 2 runs (5 atoms, 72 k-points): 7 s (bands at 1 k-point) and 12 s (bands at 116 k-points) on 4 vCPUs (Intel Xeon).", "r²SCAN+rVV10 single point with band energies, 4 runs (5 atoms, 72 k-points): from 5 s (bands at 294 k-points) to 9 s (bands at 320 k-points) on 16 vCPUs (Intel Xeon), summing to 29 s.", "BoltzTraP2, band interpolation and Boltzmann transport (5 atoms, 5 bands, 627 irreducible k-points): 8 s on 4 vCPUs (AMD EPYC).", "Together these used 9.5 vCPU-minutes."]}}